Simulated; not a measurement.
{"formula": "Sr3Y2Ge3O12", "space_group": "Ia-3d", "property": "large polarons", "method": {"name": "r²SCAN, by Fröhlich's model and Feynman's solution of it, from the band masses, the Born charges and the vibrations at Γ", "program": "dft", "known_error": "In our tests on six simple semiconductors and halides, the electrons' coupling lay within 20% of the value that follows from measurements in five (listed by Devreese, arXiv:cond-mat/0004497) and was half of it in CuCl (whose measured phonon we took from memory), and holes, edges of d or f bands and compounds of Pb, Bi or Po weren't tested."}, "notes": ["Masses are in electron masses, at the polar phonons' energy from each band edge, and α is the Fröhlich coupling. The model leaves out short-range forces, which can trap a carrier whatever its α.", "The remaining notes are on the crystal's structure and ground state.", "The gap in r²SCAN is typically 20 to 30% too narrow, by our tests."], "values": {"electron_frohlich_coupling": 2.05, "electron_polaron_binding_meV": 128, "electron_polaron_mass_m_e": 0.63, "hole_frohlich_coupling": null, "hole_polaron_binding_meV": null, "hole_polaron_mass_m_e": null, "mean_longitudinal_polar_phonon_meV": 61}, "structure": {"cell": {"a": 13.113}, "sites": [["Sr", "24c", 0.125, 0, 0.25], ["Y", "16a", 0, 0, 0], ["Ge", "24d", 0.375, 0, 0.25], ["O", "96h", 0.0395, 0.0518, 0.659]], "relaxed_in": "r²SCAN", "starting_structure": "a calculated one from the Materials Project"}, "ground_state": {"method": "r²SCAN", "program": "dft", "energy_above_hull_meV_per_atom": 0, "magnetic_order": "none"}, "notes_on_the_results": {"notes": ["ε∞ is 3.36 and ε₀ is 10.5, and 1/ε∞ − 1/ε₀, as a mean over directions, is 0.203. The longitudinal polar modes that screen most lie between 35 and 95 meV.", "Electrons, at Γ: the conductivity mass is 0.42, and α uses ⟨√m⟩² = 0.42. Summed over the polar modes, α is 2.05, and with a mean phonon of 61 meV the length √(ħ/2mω) is 12.2 Å. The polaron is bound by 128 meV, and its mass is 0.63.", "Holes, at Γ: the conductivity mass is 2.4, and α uses ⟨√m⟩² = 2.3, over 4 bands. Summed over the polar modes, α is 4.81, and with a mean phonon of 61 meV the length √(ħ/2mω) is 5.2 Å. The polaron is bound by 313 meV, and its mass is 8.6. The bands' mixing, which is left out, would make the polaron heavier. So heavy a carrier, with so short a length, may really be a small polaron, which this model doesn't describe. None of these numbers for the holes counts as a value, since in r²SCAN another valley at H, or a flat stretch of the band, lies within 0.05 eV of their edge, and the model leaves that out."]}, "run_times": {"this_property": ["r²SCAN DFPT Γ-point phonons, permittivity and Born charges with their ground state (80 atoms, 2×2×2 k-mesh, further k-points of its own for the field's response): 2.5 min on 16 vCPUs (Intel Xeon).", "r²SCAN single point with band energies, 4 runs (80 atoms, 2×2×2 k-mesh): from 9 s (bands at 2 k-points) to 96 s (bands at 49 k-points) on 16 vCPUs (Intel Xeon), summing to 2.2 min.", "Together these used 76 vCPU-minutes."]}}